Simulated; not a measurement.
{"title": "CF₃• taking H from (*Ge)₂(*GeH)GeH, on Ge(100)-(2×1), with one H on each dimer atom", "sort": "abstraction by a radical", "process": "chemical etching, by neutral molecules or atoms in a vacuum, with no ions, light or solvent", "equation": "(*Ge)₂(*GeH)GeH + CF₃(g) → (*Ge)₂(*GeH)Ge• + CHF₃(g)", "notation": "A star marks an atom that is bound to the rest of the solid, a dot a dangling bond, and (g) one molecule or atom in the gas.", "surface": "Ge(100)-(2×1), with one H on each dimer atom.", "molecules": ["CF₃, trifluoromethyl radical"], "series": [{"series": "A radical takes an atom from the surface (the surface: Ge(100)-(2×1), with one H on each dimer atom; the site: 1; the bond: to H; the atom's end groups: H; the atom's bonds to the solid: 3)", "what_changes": "the etchant", "here": "CF₃"}, {"series": "A radical takes an atom from the surface (the etchant: CF₃; the atom's end groups: H; the atom's bonds to the solid: 3; the kind of bond: an end group's)", "what_changes": "the surface and its site", "here": "Ge(100)-(2×1), with one H on each dimer atom; site 1; (*Ge)₂(*GeH)GeH; bond to H"}], "method": {"slab": "The slab was cut from the bulk crystal, with 7 atomic layers and an H-capped back. The lowest 2 layers and their H are held. For this record DFT relaxed all but the 32 held atoms of the slab's 80 (Ge₅₆H₂₄), in a periodic cell of 11.31 by 11.31 Å at 90° (1.28 nm²) that is 27.5 Å high. The cell's sides and the held atoms' places were set beforehand, with our DFT code, another plane-wave PAW code.", "dft": "Plane-wave PAW DFT in VASP 6.6.1, with a cutoff of 500 eV, a 2×2 mesh of k-points shifted from Γ by 0.5 and 0.5 of a step, Gaussian smearing of 0.01 eV and a dipole correction. Each gas is one molecule in a box, at the same cutoff. The PAW datasets are VASP's C_GW_new, F_GW_new, Ge_GW, Ge_d and H_GW, whose projectors are applied in real space on slabs. Of an element's two, the one with the d shell as valence is for its atoms in the bonds that the search named, those that leave, those bound to N, O or F before the step, and a gas's. Structures were converged on r²SCAN+rVV10's own forces, to 0.045 eV/Å unless a doubt says otherwise, by our optimiser, in which a learned potential only chooses the next point. Each energy is then a single point from a fresh start, with its total moment held at a whole number. Where a closed shell on a slab had orbitals that polarise easily, or a narrow gap, a start with opposed moments was tried too, and a triplet if that won, if the gap was narrow or, in r²SCAN+rVV10, if one atom had filled and empty levels close together. A molecule with a small gap was tried at other total moments. Other methods began from r²SCAN+rVV10's moments, and on a slab kept an open shell's total. The lowest state is given, and that search can miss a lower one. The values in HSE06-D3(BJ), rev-vdW-DF2 and RPBE are such single points on r²SCAN+rVV10's structures, and not those methods' own minima or saddles. RPBE has no dispersion term, so can put a state that dispersion binds, as it does a large adsorbed molecule, far too high. Short launches in RPBE start each run, seed its spins, and print the charges of r²SCAN+rVV10's orbitals, which they then hold still. Their energies and forces, of which VASP can warn, aren't used. HSE06's exact exchange is on VASP's coarser grid (PRECFOCK = Fast), which by an estimate puts about 1% of such cases off by 0.02 to 0.05 eV, or over 10% of a small value.", "search": "Paths were searched with the potential PET-MAD (PET-MAD-S 1.6, learned from r²SCAN without spin), with D3(BJ) added. From 1 choice of reacting atoms it relaxed 80 poses with the bonds half made, tried to climb from 16 of them to saddles, and drove the bonds from 10 other starts, and found 10 paths, repeats included. One of the lowest paths was then tried in DFT. A lower path, or another reaction altogether, may exist. Any barrier between the gas and the path's start wasn't searched for in DFT. Beside those counts, a second search from 39 new starts, with another learned potential, offered DFT no further path. The lowest product was also sought by a second search, from new starts.", "clusters": "A value “on a cluster” is the slab's in HSE06-D3(BJ), plus the named method's less HSE06-D3(BJ)'s on CH10F3Ge4, which is cut from each structure around the reacting atoms, with H on its 8 cut bonds. A gas is its own cluster. Those runs are PySCF's, all-electron and scalar-relativistic (X2C), with density fitting and no counterpoise correction. The functionals are in x2c-TZVPPall with added diffuse functions, and the VV10 and rVV10 terms are evaluated on densities that were converged without them. Whatever the cluster leaves out, such as most of a molecule's binding by dispersion, stays the hybrid's. As a test of the cut, the change from r²SCAN+rVV10 to HSE06-D3(BJ) in the reaction energy differs by 0.01 eV between cluster and slab, or 1% of that value. In six steps of deposition, ωB97M-V's values on a cluster lay a mean 0.07 eV (6%) from its values on the whole slab in our DFT code, mostly binding more, and 0.19 eV (25%) for one adsorption.", "zero_point_terms": "They are harmonic, from the vibrations of 10 atoms at and around the reacting bonds, with all the others held. DFT's are from central differences of 0.03 Å, which soften the turning of an X–H, so that a free H₂'s or HF's reads up to about 200i cm⁻¹. "}, "known_errors": ["For five abstractions of H from silanes and germane by H or Br atoms in the gas, whose measured activation energies are 0.03 to 0.22 eV, r²SCAN+rVV10 and HSE06-D3(BJ) gave no barrier, and CCSD(T) on r²SCAN+rVV10's paths was 67% too low, so all missed our mark. These checks, and any counts of repeated searches, are from calculations in our DFT code, another code. The quickest 26 of 28 steps that were searched afresh in both codes had the same sort of outcome, though in one a search found only a part of the path. Their r²SCAN+rVV10 barriers and other energies differed by a mean 0.018 eV (under 2%), and by at most 0.05 eV but for two reaction energies (0.13 and 0.28 eV), whose searches probably found different products. The other 2 weren't compared.", "In a random 44 steps with a whole barrier, a harder search from another seed moved that by a mean 0.04 eV (3%), and lowered no highest saddle by over 0.05 eV, but in two it found only a barrier 0.3 or 0.5 eV (5 or 48%) higher. Of eight with a partial or stray path, it lowered one by 1.05 eV (75% of those barriers' mean). Of 11 with no barrier, it gave a saddle in one. ", "Energies are electronic ones, extrapolated to no smearing, with no zero-point, thermal or entropy terms and no spin–orbit coupling. They hold for this slab and coverage, and the slab's size wasn't varied for this case."], "doubts": ["Semilocal DFT spreads an unpaired electron too widely, which usually lowers a radical's barriers, and can remove them."], "reacting_bonds": {"mechanism_searched": "The radical takes H from Ge, and leaves with it.", "site_and_mechanism": "directly", "bonds_to_form": ["C81–H73"], "bonds_to_break": ["Ge49–H73"]}, "outcome": "No barrier was found along this path. DFT followed it downhill to the reacted state. It starts 0.08 eV below the reactants apart, with the gas's nearest atom 2.7 Å from one of the surface's. The step's largest rise is from the path's end to the products apart.", "values": [{"quantity": "barrier from the path's start to its end", "definition": "No saddle was found, in r²SCAN+rVV10. The other methods didn't test that.", "eV": {"r²SCAN+rVV10": 0.0}}, {"quantity": "largest rise", "definition": "Each method's own largest rise from one state to a later one, between the reactants and the products, among the states that it calculated. In r²SCAN+rVV10 it's from the path's end to the products apart.", "eV": {"r²SCAN+rVV10": 0.18, "HSE06-D3(BJ)": 0.18, "rev-vdW-DF2": 0.16, "RPBE": 0.0, "ωB97M-V on a cluster": 0.16}, "agreement": "The slab's 3 methods with dispersion span 0.02 eV, or 11% of r²SCAN+rVV10's value.", "zero_point_term_to_add_eV": {"r²SCAN+rVV10": -0.01}}, {"quantity": "reaction energy", "definition": "The energy of the products apart less that of the reactants apart. It's negative where the step releases energy. The surface after was relaxed from this path's end, and may not be in its lowest form.", "eV": {"r²SCAN+rVV10": -1.47, "HSE06-D3(BJ)": -1.55, "rev-vdW-DF2": -1.61, "RPBE": -1.58, "ωB97M-V on a cluster": -1.64}, "agreement": "The slab's 3 methods with dispersion agree on the sign, and span 0.14 eV, or 10% of r²SCAN+rVV10's value. RPBE, without dispersion, has the same sign as r²SCAN+rVV10.", "zero_point_term_to_add_eV": {"r²SCAN+rVV10": 0.15}}, {"quantity": "reaction energy before anything leaves", "definition": "The energy of the path's end less that of the reactants apart.", "eV": {"r²SCAN+rVV10": -1.65, "HSE06-D3(BJ)": -1.73, "rev-vdW-DF2": -1.77, "RPBE": -1.46, "ωB97M-V on a cluster": -1.81}, "agreement": "The slab's 3 methods with dispersion agree on the sign, and span 0.12 eV, or 7% of r²SCAN+rVV10's value. RPBE, without dispersion, has the same sign as r²SCAN+rVV10.", "zero_point_term_to_add_eV": {"r²SCAN+rVV10": 0.16}}, {"quantity": "desorption energy of what leaves", "definition": "The energy of the products apart less that of the path's end. It includes the surface's relaxation afterwards, and no barrier to it was searched for.", "eV": {"r²SCAN+rVV10": 0.18, "HSE06-D3(BJ)": 0.18, "rev-vdW-DF2": 0.16, "RPBE": -0.12, "ωB97M-V on a cluster": 0.16}, "agreement": "The slab's 3 methods with dispersion agree on the sign, and span 0.02 eV, or 11% of r²SCAN+rVV10's value. RPBE, without dispersion, has the opposite sign to r²SCAN+rVV10.", "zero_point_term_to_add_eV": {"r²SCAN+rVV10": -0.01}}], "notes": ["A separate search over sites and conformers found no product of this equation alone that lies more than 0.05 eV below this path's."], "states": {"about": "All of these are r²SCAN+rVV10's, unless a key names another method. An atom's number is its place in the cell, and a bonded neighbour is any atom within about 1.3 times the sum of the covalent radii, which at a saddle can be a mere contact. Energies count from the surface before the step, with any arriving gas far away. Stiff vibrations are the harmonic ones above 1300 cm⁻¹, of the atoms around the reacting bonds alone. An atom's moment is that within its Voronoi cell. A slab's gap and edges are those of the whole thin slab at its k-points, surface states and underside included, so they aren't the material's own. Those points omit Γ, so they can overstate even the slab's gap, and serve only to compare states. Where a molecule has no bound empty level, its LUMO is a state of its box. The dipole is the whole cell's, and is positive where its positive end is on top. Bader's charges are left out where their basins were doubtful, and on a slab with covalent bonds between like atoms, where their signs can mislead. Hirshfeld's are on another scale, and are usually several times smaller. ", "in_order": [{"state": "the surface before the step", "is": "a minimum", "lengths_Å": {"Ge49–H73": 1.54}, "stiff_vibrations_per_cm": [2051, 2076], "bonded_neighbours_Å": {"Ge49": "H73 1.54, Ge41 2.45, Ge42 2.45, Ge52 2.50", "H73": "Ge49 1.54"}, "hirshfeld_charges_e": {"Ge49": 0.06, "H73": -0.06}, "gap_eV": {"r²SCAN+rVV10": 1.39, "HSE06-D3(BJ)": 1.74}, "band_edges_from_the_vacuum_eV": {"r²SCAN+rVV10": {"highest_filled": -4.92, "lowest_empty": -3.54}, "HSE06-D3(BJ)": {"highest_filled": -5.11, "lowest_empty": -3.36}}, "dipole_e_Å": -0.02}, {"state": "the arriving gas", "is": "a molecule of CF₃", "bonded_neighbours_Å": {"C81": "F82 1.32, F83 1.32, F84 1.32"}, "hirshfeld_charges_e": {"C81": 0.25}, "moments_muB": {"molecule": 1.0, "C81": 0.73}, "homo_lumo_gap_eV": {"r²SCAN+rVV10": 3.85, "HSE06-D3(BJ)": 4.78}}, {"state": "the path's start", "is": "no minimum, but the point from which DFT's free relaxation began, as the potential's search placed it", "energy_eV": -0.08, "lengths_Å": {"C81–H73": 2.73, "Ge49–H73": 1.55}}, {"state": "the path's end", "is": "a minimum", "energy_eV": -1.65, "lengths_Å": {"C81–H73": 1.09, "Ge49–H73": 3.3}, "stiff_vibrations_per_cm": [1357, 1363, 2080, 3080], "bonded_neighbours_Å": {"Ge49": "Ge42 2.46, Ge41 2.46, Ge52 2.52", "H73": "C81 1.09", "C81": "H73 1.09, F82 1.34, F83 1.34, F84 1.34"}, "hirshfeld_charges_e": {"Ge49": 0.02, "H73": 0.03, "C81": 0.24}, "moments_muB": {"cell": 1.0, "Ge49": 0.55}, "gap_eV": {"r²SCAN+rVV10": 0.73, "HSE06-D3(BJ)": 1.08}, "dipole_e_Å": -0.26}, {"state": "the surface after the step", "is": "a minimum", "stiff_vibrations_per_cm": [2075], "bonded_neighbours_Å": {"Ge49": "Ge41 2.46, Ge42 2.46, Ge52 2.52"}, "hirshfeld_charges_e": {"Ge49": 0.01}, "moments_muB": {"cell": 1.0, "Ge49": 0.58}, "gap_eV": {"r²SCAN+rVV10": 0.75, "HSE06-D3(BJ)": 1.1}, "band_edges_from_the_vacuum_eV": {"r²SCAN+rVV10": {"highest_filled": -4.94, "lowest_empty": -4.18}, "HSE06-D3(BJ)": {"highest_filled": -5.12, "lowest_empty": -4.02}}, "dipole_e_Å": -0.04}, {"state": "the leaving gas", "is": "a molecule of CHF₃", "lengths_Å": {"C81–H73": 1.09}, "stiff_vibrations_per_cm": [1367, 1367, 3102], "bonded_neighbours_Å": {"H73": "C81 1.09", "C81": "H73 1.09, F83 1.34, F84 1.34, F82 1.34"}, "hirshfeld_charges_e": {"H73": 0.06, "C81": 0.25}, "homo_lumo_gap_eV": {"r²SCAN+rVV10": 9.8, "HSE06-D3(BJ)": 10.61}}]}, "structures": {"about": "Positions in Å of the reacting groups and the atoms that hold them, with the vacuum along +z. The minima and saddles are r²SCAN+rVV10's. The slab is periodic in its plane, so two bonded atoms may be printed a cell apart.", "the path's start": "Ge41 4.32 4.16 14.03; Ge42 7.15 6.99 14.02; Ge49 6.19 5.13 15.29; Ge52 7.96 3.36 15.29; H73 5.81 5.50 16.74; C81 5.25 5.45 19.41; F82 5.87 4.60 20.21; F83 5.45 6.70 19.79; F84 3.96 5.17 19.34", "the path's end": "Ge41 4.33 4.17 14.02; Ge42 7.14 6.99 14.02; Ge49 6.19 5.13 15.31; Ge52 7.97 3.35 15.28; H73 3.33 5.84 16.80; C81 3.35 5.92 17.89; F82 3.79 4.78 18.43; F83 4.17 6.91 18.27; F84 2.13 6.17 18.37"}, "run_times": ["search for the step's paths with the learned potential PET-MAD and D3(BJ) (84 atoms): 734 s on 16 vCPUs (AMD EPYC).", "starts for a second search with the learned potential PET-MAD and D3(BJ) (84 atoms): 218 s on 8 vCPUs (AMD EPYC).", "searches for saddles and their ends with a learned potential, and not DFT (84 atoms): 59 s on one shared H100.", "search for the lowest product with the learned potential PET-MAD and D3(BJ) (84 atoms): 68 s on 16 vCPUs (AMD EPYC).", "first guesses at the step's saddles with the learned potential PET-MAD and D3(BJ) (84 atoms): 198 s on 16 vCPUs (AMD EPYC).", "relaxations with a learned potential, and not DFT (79 atoms): 3 s on one shared H100.", "checks of the proposed structures with the learned potential PET-MAD and D3(BJ) (84 atoms): 38 s on 8 vCPUs (AMD EPYC).", "single points of a molecule or a capped cluster in HSE06-D3(BJ), ωB97M-V, r²SCAN+rVV10, in a triple-zeta basis, in PySCF, 4 runs (4 to 14 atoms): 27 to 211 s each on 8 vCPUs (AMD EPYC, Intel Xeon).", "single points of a molecule or a capped cluster in HSE06-D3(BJ), ωB97M-V, r²SCAN+rVV10, in a triple-zeta basis, in PySCF (18 atoms): 415 s on 16 vCPUs (AMD EPYC)."]}